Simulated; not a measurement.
{"formula": "CsH2PO4", "space_group": "P2_1/m", "property": "relaxed structure and ground state", "method": {"name": "AM05", "program": "VASP 6.6.1", "in_general": "The crystal is relaxed with density functional theory in VASP, a plane-wave PAW code, using AM05, a GGA functional, with spin. DFT starts from a learned potential's guess (PET-MAD or PET-OMat) where that lies near the starting structure, and from the starting structure too where the guess goes far. A few collinear magnetic orders are tried wherever a moment survives, and the relaxation keeps the starting symmetry unless such an order lowers it. All this is at 0 K, for perfectly ordered crystals, without zero-point energy, spin–orbit coupling, a Hubbard U or long-range dispersion forces. VASP gives the energies, forces and stresses, and our own optimiser moves the atoms and the cell, with the stress corrected for the finite cutoff.", "caveats": ["In the real crystal, the H of each of the shortest hydrogen bonds lies in one of two places at random. Here it lies midway between them."]}, "values": {"volume_Å3_per_atom": 15.12, "density_g_per_cm3": 3.16, "band_gap_eV": 5.31, "least_direct_gap_eV": 5.42, "magnetic_order": "none"}, "structure": {"cell": {"a": 4.909, "b": 6.409, "c": 8.199, "beta": 110.29}, "sites": [["Cs", "2e", 0.4441, 0.25, 0.7292], ["H", "2a", 0, 0, 0], ["H", "2e", 0.6718, 0.25, 0.339], ["P", "2e", 0.0363, 0.25, 0.229], ["O", "2e", 0.362, 0.25, 0.3227], ["O", "2e", 0.896, 0.25, 0.3758], ["O", "4f", 0.0765, 0.5507, 0.8813]], "relaxed_in": "AM05", "starting_structure": "a calculated one from the Materials Project", "before_relaxation": {"space_group": "P2_1/m", "cell": {"a": 4.949, "b": 6.589, "c": 8.039, "beta": 107.82}, "sites": [["Cs", "2e", 0.4494, 0.25, 0.7318], ["H", "2a", 0, 0, 0], ["H", "2e", 0.6723, 0.25, 0.345], ["P", "2e", 0.0316, 0.25, 0.2298], ["O", "2e", 0.3501, 0.25, 0.318], ["O", "2e", 0.8885, 0.25, 0.3828], ["O", "4f", 0.0796, 0.5555, 0.8802]]}}, "measured": ["Measured at an unlisted temperature, in space group P2_1: a = 4.883 Å, b = 6.372 Å, c = 7.906 Å and β = 107.73° (Itoh et al., Journal of the Physical Society of Japan 52, 2626, 1983; COD 1535907). That crystal had deuterium in place of hydrogen. The relaxed volume is 3.3% larger. The relaxed crystal is more symmetric than the measured one: its cell's shape differs by strains of up to 3.1%, and its atoms are displaced by up to 0.25 Å."], "notes_on_the_results": {"notes": ["Relaxed CsH₂PO₄: space group P2_1/m, 16 atoms in the primitive cell, 15.12 Å³ per atom, 3.16 g/cm³", "Neighbours: Cs has 12 O at 3.18 to 3.58 Å [1 more O at 4.22 Å]. H1 has 2 O at 1.20 Å (180° apart). H2 has 1 O at 1.04 Å, and faces 1 O at 1.48 Å (O–H···O 169°). P has 4 O (1 at 1.51, 2 at 1.55 and 1 at 1.58 Å). O1 has 1 H at 1.48 Å on another atom, 1 P at 1.51 Å and 3 Cs (1 at 3.22 and 2 at 3.41 Å). O2 has 1 H at 1.04 Å, 1 P at 1.58 Å and 3 Cs (1 at 3.20 and 2 at 3.58 Å). O3 has 1 H at 1.20 Å, 1 P at 1.55 Å and 3 Cs (1 at 3.18, 1 at 3.49 and 1 at 3.50 Å). The shortest Cs–P distance is 3.89 Å.", "Elemental O couldn't be calculated in AM05, so there is no formation energy.", "Magnetism: no moments survive from a start with parallel spins.", "Band gap (AM05): 5.31 eV, indirect, from the zone-boundary point k = (0.5, 0, 0) to Γ. The least direct gap is 5.42 eV, at Γ. Here k is in the reciprocal axes of the conventional cell."]}, "run_times": {"this_calculation": ["The learned potential PET-MAD, first guess at the structure, which DFT may not use (16 atoms): 13 s on 4 vCPUs (Intel Xeon).", "VASP, AM05 single point, 2 runs (16 atoms): 25 s (24 k-points, spin-polarised, light settings) and 42 s (90 k-points) on 32 vCPUs (Intel Xeon).", "The learned potential PET-OMat, finite-difference Hessian to precondition DFT's relaxation (16 atoms): 10 s on 4 vCPUs (Intel Xeon).", "VASP, AM05 relaxation (16 atoms, 24 k-points, 7 steps): 2.4 min on 32 vCPUs (Intel Xeon).", "VASP, AM05 single point with band energies (16 atoms, 40 k-points, bands at 124 k-points): 2.7 min on 32 vCPUs (AMD EPYC).", "Together these used 3.3 vCPU-hours."]}}